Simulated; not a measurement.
{"subject": "A step of wet etching: the Ge–Ge bond of GeH(GeH₃)(OH)–GeH₃, attacked in water by HO₂⁻, as an oxidant, with 3 further water molecules", "context": "The cluster is a free molecule that stands for one site of germanium, with no lattice to hold it. The etchant is met in the SC-1 clean. Clusters and etchants are crossed systematically, so this needn't be a workable etch, and one step's rate isn't a film's etch rate.", "cluster_smiles": "[OH][GeH:1]([GeH3])[GeH3:2]", "etchant_smiles": "[O-:3][OH:4]", "numbered_atoms": "1 is the centre, 2 leaves it, and 3 or an atom like it attacks, and parts from 4. Protons on N, O, S and halogens are free to move, so the names are of the starting forms.", "total_charge": -1, "method": {"search": "A learned potential (OrbMol-v2), with a correction for the solvent that we fitted to DFT, searched at random for the complexes, intermediates and saddles, with protons passing directly or by way of the other molecules. It kept only paths on which the named etchant breaks the named bond, though a water may bind the centre too, and which leave the cluster's other bonds whole. So an attack by another of the molecules, on another bond or on a capping group may be faster. Most of that search ran on a quicker network that we taught to copy the potential, which then refined the lowest. All structures are closed shells, so no path by way of radicals, or of the solid's own electrons and holes, was searched.", "structures_and_vibrations": "B3LYP-D4 in PySCF, in a C-PCM continuum of water with SMD's radii (but at least 2 Å for metals), then converged the lowest candidates, followed each saddle downhill to both its ends by relaxations in short steps, and gave the vibrations, by differences of its forces. Its basis is def2-SVP on H to F, and def2-TZVP on heavier atoms without the main groups' f functions, with diffuse functions on N, chalcogens and halogens. Every structure, vibration and energy here is from DFT or beyond. ", "energies": "Final energies are single points by PySCF, in the def2-TZVPD basis with density fitting, in SMD's continuum of water at 25 °C, with SMD18's radii for Br and I and at least 2 Å for each metal. Elements past Kr have def2's scalar-relativistic core potentials, and there is no other relativity, no spin–orbit coupling and no counterpoise correction. The second continuum is C-PCM, with 1.2 times the van der Waals radii (1.32 Å for H, and at least 2.4 Å for metals) and no surface tensions. The values in a vacuum are on the same structures. There most ions with two or more negative charges don't bind their last electrons, which only the basis holds in. CCSD(T) is a composite estimate of its basis limit in a vacuum, with ωB97M-V's solvation energy added: Hartree–Fock in quadruple zeta, MP2's correlation extrapolated from triple and quadruple zeta (both by PySCF), and Psi4's DLPNO-CCSD(T) less its local MP2 in triple zeta, with its normal cut-offs, but for a tight one on pairs and looser ones on triples. The bases are jun-cc-pV(n+d)Z for H, B to F and Al to Cl, cc-pwCVnZ for the d block, and aug-cc-pwCVnZ less its highest diffuse shell for the heavier p block, with core potentials from Cu on. The d block's outer cores and the heavier p block's d shells are correlated, and other cores are frozen. On 14 small reactions of ours, the local approximation was 0.014 eV (0.6% of their mean size) from canonical CCSD(T) on average, and at most 0.04 eV (3%), and bound every complex a little too weakly.", "charges_and_bond_orders": "Charges, Wiberg's bond orders (both in intrinsic atomic orbitals) and frontier levels are ωB97M-V's in SMD. Atoms are numbered by their lines in that point's own structure, and angles are in degrees.", "free_energies": "A free energy adds to each method's energy the zero-point and thermal terms of a rigid rotor and harmonic oscillator, with Grimme's free-rotor entropy for soft modes, at 1 mol/L. Each state is the lowest arrangement that was found for it, with no symmetry number or entropy of conformers, so values are for one bond. Changes of conformer and of hydrogen bonds, the moves of protons away from an intermediate's centre or within the reactants' and products' complexes, and a metal's uptake of water are all taken to be fast.", "barriers_and_rates": "The barrier is the largest rise in free energy along the path, from the separate reactants, their complex, or any intermediate that is reached before that rise's top. B3LYP-D4, with estimated thermal terms, judges which minima off the path are so reached. But where such a minimum seemed deep enough to raise the barrier, and its way in lay within about 30 kJ/mol of that top, ωB97M-V at 25 °C settles it for all methods. Every method's barrier is along the path that is lowest by ωB97M-V, which needn't be its own lowest. Rates are Eyring's, with no tunnelling or recrossing. The continuum is that of pure water at 25 °C at every temperature, which is a rough stand-in for a hot or concentrated bath, and its own entropy is counted in the energy. Bringing molecules together costs a gas's entropy here, so a barrier from the separate reactants probably grows too fast with temperature, by roughly 15 kJ/mol in 100 K, and these rates give no reliable activation energy."}, "known_errors": "These calculations missed their check against measurements, in every method. On 31 measured rates of molecules in water, ωB97M-V's barriers are 13 kJ/mol (17%) off on average, which is over a hundredfold in rate. It orders 49 of 53 clearly different pairs of molecules' rates rightly, but its differences are about as far off as the measured ones are large. Against 19 etch rates of Si, Ge and their compounds, each taken as one site's barrier, it's 27 kJ/mol (30%) off, and orders only 16 of 21 clear pairs rightly, so it doesn't predict selectivities. Its 22 activation energies are 30 kJ/mol (51%) too low on average. No molecule tested an oxidation, fluoride's attack on Si, or any bond of Si or Ge but Si–O, and nothing tested HfO₂, ZrO₂, a low-k film or any III–V compound but AlN. For bonds of Ge, ωB97M-V rightly makes SiGe slower than Si in TMAH, but with a barrier 40 kJ/mol (46%) too high. That of Ge in H₂O₂ is 57 (83%) too high, which wrongly makes it slower than Si there, though it really etches far faster. In our oxidations by peroxides, ωB97M-V is on average 14 kJ/mol (about 12% of the barrier) above CCSD(T) at 100 highest saddles whose O–O is over 1.7 Å, by up to 49, but on average level with it at 292 shorter ones. So a barrier with a long O–O is probably too high, and its choice between two mechanisms with unlike O–O lengths is unreliable. The products' complex is the lowest oxidised form that was found, which may lie further steps beyond the last saddle. In our own tests, three new searches in place of the one, with an earlier and less thorough way of following them up, moved 102 barriers by 4 kJ/mol (6%) on average, 13 of them by over 10, and by at most 26. Converging and vibrating the structures again in a triple-zeta basis on every atom moved 21 smaller cases' barriers by 1.2 kJ/mol (1.4%) on average, and by at most 4. The forces leave out the grid's response. Adding it, on a finer grid, moved 34 structures' free energies by 0.3 kJ/mol on average (0.4% of a typical barrier), and by at most 3.", "separate_reactants": {"about": "The zero of every level is the cluster alone at 1 mol/L, and the etchant together with its waters at 1 mol/L, each in the continuum. The etchant's waters are arranged as in a further search, for forms with fewer hydrogen bonds, whose softer vibrations lower the free energy. ", "cluster": {"centre": "Ge2", "centre's_charge": 0.59, "centre's_neighbours": [{"atoms": "Ge2–Ge4", "group": "GeH₃, which leaves", "length_ang": 2.443, "bond_order": 0.96, "charge": 0.25}, {"atoms": "Ge2–O1", "group": "OH", "length_ang": 1.845, "bond_order": 0.73, "charge": -0.89, "hydrogen_bonds_accepted": 0, "angle_from_the_leaving_atom": 108}, {"atoms": "Ge2–Ge3", "group": "GeH₃", "length_ang": 2.444, "bond_order": 0.96, "charge": 0.25, "angle_from_the_leaving_atom": 114}, {"atoms": "Ge2–H6", "group": "H", "length_ang": 1.544, "bond_order": 0.95, "charge": -0.09, "angle_from_the_leaving_atom": 112}], "highest_filled_eV": -9.004, "lowest_empty_eV": 1.026}, "etchant_with_its_waters": {"molecules": "HO₂⁻ + 3 H₂O", "highest_filled_eV": -8.871, "imaginary_modes_counted_as_real_per_cm": ["54i"]}}, "mechanism": "oxidation in one step", "lowest_path_found": [{"point": "the reactants' complex", "molecules": "Ge₃H₇O⁻ + H₂O₂ + 3 H₂O", "free_energy_at_25_C_kJ_per_mol": {"ωB97M-V": 28.7, "PBE0-D3(BJ)": 21.4, "r²SCAN-D4": 17.9, "LC-ωPBE-D3(BJ)": 28.2, "ωB97M-V in C-PCM": 19.2}, "energy_without_thermal_terms_by_ωB97M-V_kJ_per_mol": -41.5, "centre": "Ge2", "centre's_charge": 0.58, "centre's_neighbours": [{"atoms": "Ge2–Ge4", "group": "GeH₃, which leaves", "length_ang": 2.448, "bond_order": 0.95, "charge": 0.22}, {"atoms": "Ge2–O1", "group": "O", "length_ang": 1.789, "bond_order": 0.85, "charge": -0.94, "hydrogen_bonds_accepted": 3, "angle_from_the_leaving_atom": 110}, {"atoms": "Ge2–Ge3", "group": "GeH₃", "length_ang": 2.449, "bond_order": 0.95, "charge": 0.22, "angle_from_the_leaving_atom": 112}, {"atoms": "Ge2–H11", "group": "H", "length_ang": 1.557, "bond_order": 0.91, "charge": -0.12, "angle_from_the_leaving_atom": 109}], "imaginary_modes_counted_as_real_per_cm": ["59i"]}, {"point": "saddle 1", "what": "Between the two ends of its descents, Ge2–O5 forms, Ge4–O5 forms, Ge2–Ge4 breaks, O5–O6 breaks and H10 moves from O1 to O6.", "unstable_mode_per_cm": "467i", "that_mode_mostly_changes": ["O5–O6", "Ge4–O5"], "free_energy_at_25_C_kJ_per_mol": {"ωB97M-V": 95.8, "PBE0-D3(BJ)": 85.7, "r²SCAN-D4": 52.8, "LC-ωPBE-D3(BJ)": 125.5, "ωB97M-V in C-PCM": 80.2}, "energy_without_thermal_terms_by_ωB97M-V_kJ_per_mol": 21.9, "centre": "Ge2", "centre's_charge": 0.77, "centre's_neighbours": [{"atoms": "Ge2–Ge4", "group": "GeH₃, which leaves", "length_ang": 2.635, "bond_order": 0.63, "charge": 0.13}, {"atoms": "Ge2–O1", "group": "OH", "length_ang": 1.915, "bond_order": 0.57, "charge": -0.89, "hydrogen_bonds_accepted": 1, "angle_from_the_leaving_atom": 156}, {"atoms": "Ge2–Ge3", "group": "GeH₃", "length_ang": 2.458, "bond_order": 0.91, "charge": 0.2, "angle_from_the_leaving_atom": 97}, {"atoms": "Ge2–O5", "group": "O(O)", "length_ang": 1.913, "bond_order": 0.57, "charge": -0.53, "hydrogen_bonds_accepted": 1, "angle_from_the_leaving_atom": 67}, {"atoms": "Ge2–H11", "group": "H", "length_ang": 1.554, "bond_order": 0.89, "charge": -0.13, "angle_from_the_leaving_atom": 96}], "other_changing_bonds": [{"atoms": "Ge4–O5", "length_ang": 2.566, "bond_order": 0.19}, {"atoms": "O5–O6", "length_ang": 1.645, "bond_order": 0.79}]}, {"point": "the products' complex", "molecules": "Ge₃H₇O₂⁻ + 4 H₂O", "free_energy_at_25_C_kJ_per_mol": {"ωB97M-V": -334.9, "PBE0-D3(BJ)": -323.9, "r²SCAN-D4": -336.5, "LC-ωPBE-D3(BJ)": -331.9, "ωB97M-V in C-PCM": -337.7}, "energy_without_thermal_terms_by_ωB97M-V_kJ_per_mol": -409.8, "centre": "Ge2", "centre's_charge": 1.01, "centre's_neighbours": [{"atoms": "Ge2–Ge4", "group": "GeH₃(O), which leaves", "length_ang": 3.258, "bond_order": 0, "charge": 0.81}, {"atoms": "Ge2–O1", "group": "O", "length_ang": 1.748, "bond_order": 0.98, "charge": -1.01, "hydrogen_bonds_accepted": 2}, {"atoms": "Ge2–Ge3", "group": "GeH₃", "length_ang": 2.445, "bond_order": 0.92, "charge": 0.21}, {"atoms": "Ge2–O5", "group": "O(Ge)", "length_ang": 1.856, "bond_order": 0.63, "charge": -0.91, "hydrogen_bonds_accepted": 2}, {"atoms": "Ge2–H11", "group": "H", "length_ang": 1.553, "bond_order": 0.88, "charge": -0.13}]}], "barrier": {"at_25_C_kJ_per_mol": {"ωB97M-V": 95.8, "PBE0-D3(BJ)": 85.7, "r²SCAN-D4": 52.8, "LC-ωPBE-D3(BJ)": 125.5, "ωB97M-V in C-PCM": 80.2}, "range_over_the_methods_kJ_per_mol": 72.7, "that_range_as_percent_of_ωB97M-V's_barrier": 76, "by_ωB97M-V_it_runs": "from the separate reactants to saddle 1", "its_parts_by_ωB97M-V_kJ_per_mol": {"energy_in_a_vacuum": -75.9, "the_continuum": 97.8, "zero_point_energy": 10.5, "thermal_enthalpy": -4.3, "minus_T_times_entropy": 67.7}, "the_same_rise_by_the_structures'_B3LYP-D4_kJ_per_mol": 91.0}, "rates": [{"celsius": 25, "barrier_by_ωB97M-V_kJ_per_mol": 95.8, "log10_of_the_rate_per_second_with_1_mol_per_L_of_etchant": {"ωB97M-V": -4.0, "PBE0-D3(BJ)": -2.2, "r²SCAN-D4": 3.5, "LC-ωPBE-D3(BJ)": -9.2, "ωB97M-V in C-PCM": -1.3}, "log10_of_the_dilute_rate_constant_from_the_separate_reactants_by_ωB97M-V_L_per_mol_s": -4.0}, {"celsius": 80, "barrier_by_ωB97M-V_kJ_per_mol": 107.6, "log10_of_the_rate_per_second_with_1_mol_per_L_of_etchant": {"ωB97M-V": -3.1, "PBE0-D3(BJ)": -1.6, "r²SCAN-D4": 3.3, "LC-ωPBE-D3(BJ)": -7.4, "ωB97M-V in C-PCM": -0.7}}], "another_path": {"mechanism": "oxidation in several steps", "points": ["the reactants' complex", {"point": "held point 1", "what": "No lower saddle was found for this part, in which Ge2–O5 forms. In its place this is the structure relaxed with Ge2–O5 held apart, from which DFT falls to the bonded side when it's let go.", "force_left_on_that_bond_eV_per_ang": 0.12, "free_energy_at_25_C_kJ_per_mol": {"ωB97M-V": 41.8, "PBE0-D3(BJ)": 42.6, "r²SCAN-D4": 40.3, "LC-ωPBE-D3(BJ)": 45.2, "ωB97M-V in C-PCM": 44.0}, "energy_without_thermal_terms_by_ωB97M-V_kJ_per_mol": -26.2, "centre": "Ge2", "centre's_charge": 0.58, "centre's_neighbours": [{"atoms": "Ge2–Ge4", "group": "GeH₃, which leaves", "length_ang": 2.447, "bond_order": 0.95, "charge": 0.25}, {"atoms": "Ge2–O1", "group": "OH", "length_ang": 1.848, "bond_order": 0.72, "charge": -0.9, "hydrogen_bonds_accepted": 0, "angle_from_the_leaving_atom": 108}, {"atoms": "Ge2–Ge3", "group": "GeH₃", "length_ang": 2.447, "bond_order": 0.95, "charge": 0.25, "angle_from_the_leaving_atom": 114}, {"atoms": "Ge2–O5", "group": "O(O)", "length_ang": 3.456, "bond_order": 0, "charge": -0.59, "hydrogen_bonds_accepted": 2, "angle_from_the_leaving_atom": 70}, {"atoms": "Ge2–H11", "group": "H", "length_ang": 1.543, "bond_order": 0.95, "charge": -0.09, "angle_from_the_leaving_atom": 113}]}, {"point": "intermediate 1", "what": "an adduct", "molecules": "Ge₃H₉O₃⁻ + 3 H₂O", "free_energy_at_25_C_kJ_per_mol": {"ωB97M-V": 26.5, "PBE0-D3(BJ)": 30.2, "r²SCAN-D4": 24.6, "LC-ωPBE-D3(BJ)": 33.5, "ωB97M-V in C-PCM": 22.3}, "energy_without_thermal_terms_by_ωB97M-V_kJ_per_mol": -42.7, "centre": "Ge2", "centre's_charge": 0.58, "centre's_neighbours": [{"atoms": "Ge2–Ge4", "group": "GeH₃, which leaves", "length_ang": 2.443, "bond_order": 0.95, "charge": 0.23}, {"atoms": "Ge2–O1", "group": "OH", "length_ang": 1.922, "bond_order": 0.58, "charge": -0.95, "hydrogen_bonds_accepted": 0, "angle_from_the_leaving_atom": 99}, {"atoms": "Ge2–Ge3", "group": "GeH₃", "length_ang": 2.44, "bond_order": 0.95, "charge": 0.24, "angle_from_the_leaving_atom": 116}, {"atoms": "Ge2–O5", "group": "O(O)", "length_ang": 2.347, "bond_order": 0.23, "charge": -0.52, "hydrogen_bonds_accepted": 2, "angle_from_the_leaving_atom": 82}, {"atoms": "Ge2–H11", "group": "H", "length_ang": 1.54, "bond_order": 0.93, "charge": -0.1, "angle_from_the_leaving_atom": 120}], "imaginary_modes_counted_as_real_per_cm": ["3i"]}, {"point": "saddle 2", "what": "Between the two ends of its descents, Ge4–O5 forms, Ge2–Ge4 breaks, O5–O6 breaks and H10 moves from O1 to O6.", "unstable_mode_per_cm": "506i", "that_mode_mostly_changes": ["O5–O6", "Ge4–O5"], "free_energy_at_25_C_kJ_per_mol": {"ωB97M-V": 102.0, "PBE0-D3(BJ)": 87.0, "r²SCAN-D4": 50.5, "LC-ωPBE-D3(BJ)": 132.4, "ωB97M-V in C-PCM": 88.0}, "energy_without_thermal_terms_by_ωB97M-V_kJ_per_mol": 26.2, "centre": "Ge2", "centre's_charge": 0.77, "centre's_neighbours": [{"atoms": "Ge2–Ge4", "group": "GeH₃(O), which leaves", "length_ang": 2.641, "bond_order": 0.6, "charge": 0.16}, {"atoms": "Ge2–O1", "group": "OH", "length_ang": 1.946, "bond_order": 0.52, "charge": -0.85, "hydrogen_bonds_accepted": 2, "angle_from_the_leaving_atom": 154}, {"atoms": "Ge2–Ge3", "group": "GeH₃", "length_ang": 2.449, "bond_order": 0.92, "charge": 0.22, "angle_from_the_leaving_atom": 99}, {"atoms": "Ge2–O5", "group": "O(Ge)(O)", "length_ang": 1.882, "bond_order": 0.61, "charge": -0.55, "hydrogen_bonds_accepted": 1, "angle_from_the_leaving_atom": 66}, {"atoms": "Ge2–H11", "group": "H", "length_ang": 1.553, "bond_order": 0.9, "charge": -0.12, "angle_from_the_leaving_atom": 95}], "other_changing_bonds": [{"atoms": "Ge4–O5", "length_ang": 2.537, "bond_order": 0.21}, {"atoms": "O5–O6", "length_ang": 1.696, "bond_order": 0.75}]}, "the products' complex"], "barrier_at_25_C_kJ_per_mol": {"ωB97M-V": 102.0, "PBE0-D3(BJ)": 87.0, "r²SCAN-D4": 50.5, "LC-ωPBE-D3(BJ)": 132.4, "ωB97M-V in C-PCM": 88.0}}, "net_reaction": {"about": "That bond's reaction with the neutral reagent, between separate molecules in the continuum with no explicit water, each at 1 mol/L but for water, which is pure. The path's own products may differ from these, as by taking up water. Against eight measured equilibria, ωB97M-V's net reactions are 28 kJ/mol (109%) too favourable for the four in which HF replaces a borate's OH, and 6 (47%) off on average for the rest.", "smiles": "OO + [OH][GeH]([GeH3])[GeH3] >> O + [OH][GeH]([GeH3])[O][GeH3]", "free_energy_at_25_C_kJ_per_mol": {"ωB97M-V": -367.7, "PBE0-D3(BJ)": -350.6, "r²SCAN-D4": -360.7, "LC-ωPBE-D3(BJ)": -366.3, "CCSD(T)": -373.7, "ωB97M-V in C-PCM": -362.1}, "energy_without_thermal_terms_by_ωB97M-V_kJ_per_mol": -383.4}, "other_saddles_or_held_points": {"about": "These are the structures' own B3LYP-D4 energies, with no thermal terms, above the reactants' complex. None is on the paths above.", "list": [{"between": ["the reactants' complex", "an adduct"], "is_a_saddle": true, "energy_kJ_per_mol": 39.9, "changing_bonds_ang": ["Ge–O 2.61", "O–H 1.24", "O–H 1.18"]}]}, "starts_in_the_search": 7980, "series": ["Ge(GeH₃)–GeH₃, with H or OH on the centre, in which what changes is the number of OH groups on the centre", "GeH(GeH₃)(OH)–GeH₃ with each etchant"], "structures_ang": {"the separate cluster": ["O 2.057 -0.289 0.924", "Ge 0.764 0.193 -0.300", "Ge -0.419 -1.825 -1.007", "Ge -0.672 1.883 0.724", "H 1.656 -0.690 1.712", "H 1.636 0.779 -1.431", "H -1.472 -1.474 -2.078", "H 0.562 -2.861 -1.594", "H -1.140 -2.458 0.201", "H -1.389 1.284 1.951", "H 0.155 3.101 1.184", "H -1.737 2.357 -0.285"], "the reactants' complex": ["O 0.924 0.437 0.495", "Ge 0.612 0.688 -1.249", "Ge -0.421 -1.327 -2.180", "Ge -0.806 2.659 -1.555", "O -2.154 0.202 1.246", "O -1.104 0.911 1.948", "O -1.497 -2.358 1.823", "O 2.886 1.851 1.501", "O 1.093 -2.067 1.127", "H -0.274 0.743 1.344", "H 1.977 0.936 -1.957", "H -1.777 -1.622 -1.504", "H 0.480 -2.568 -1.977", "H -0.676 -1.181 -3.698", "H -0.849 3.092 -3.038", "H -0.277 3.857 -0.733", "H -2.259 2.390 -1.106", "H -1.975 -0.748 1.488", "H -1.522 -2.551 2.772", "H -0.528 -2.317 1.591", "H 3.681 1.306 1.406", "H 2.143 1.297 1.097", "H 1.258 -2.548 0.302", "H 1.063 -1.082 0.856"], "saddle 1": ["O 1.077 0.713 -1.587", "Ge 1.509 -0.154 0.065", "Ge 1.200 1.870 1.425", "Ge 1.209 -1.907 2.010", "O 0.249 -1.534 -0.340", "O -0.427 -1.541 -1.840", "O -2.221 -0.735 0.806", "O -1.034 2.375 -1.523", "O -2.671 0.137 -1.883", "H 0.642 0.030 -2.134", "H 2.984 -0.526 -0.252", "H 1.865 1.718 2.810", "H 1.781 3.133 0.746", "H -0.309 2.117 1.651", "H -0.128 -1.929 2.800", "H 1.557 -3.394 1.723", "H 2.279 -1.450 3.056", "H -0.138 -2.422 -2.134", "H -1.339 -1.057 0.519", "H -2.586 -0.364 -0.023", "H -0.212 1.805 -1.504", "H -1.153 2.668 -0.607", "H -1.964 -0.535 -1.991", "H -2.171 0.982 -1.793"], "the products' complex": ["O 0.137 0.783 -1.653", "Ge 1.101 0.564 -0.212", "Ge 0.978 2.473 1.311", "Ge 1.005 -1.582 2.237", "O 0.344 -0.863 0.703", "O -0.167 -1.172 -3.317", "O -2.353 -0.151 0.966", "O -2.272 1.617 -1.203", "O -0.430 -2.846 -1.093", "H 0.669 -1.294 -3.789", "H 2.538 0.079 -0.542", "H 1.770 3.677 0.758", "H -0.491 2.903 1.498", "H 1.559 2.110 2.695", "H 0.676 -3.080 2.155", "H 2.521 -1.318 2.267", "H 0.288 -0.897 3.413", "H -0.003 -0.391 -2.678", "H -1.419 -0.452 0.915", "H -2.419 0.503 0.234", "H -1.309 1.327 -1.388", "H -2.206 2.539 -0.914", "H -0.350 -2.353 -1.941", "H -0.167 -2.175 -0.422"], "held point 1": ["O 2.707 -2.384 2.063", "Ge 1.281 -1.690 1.115", "Ge 1.846 -1.716 -1.266", "Ge 0.776 0.531 2.007", "O -1.373 -0.295 -0.603", "O -2.106 -1.269 -1.413", "O -2.937 1.234 0.782", "O -1.660 3.360 -0.567", "O -0.366 1.461 -2.183", "H 3.484 -1.808 1.996", "H 0.189 -2.727 1.454", "H 0.682 -2.274 -2.113", "H 3.081 -2.612 -1.504", "H 2.176 -0.295 -1.763", "H 1.870 0.929 3.023", "H 0.755 1.580 0.881", "H -0.586 0.553 2.731", "H -1.404 -1.886 -1.684", "H -2.371 0.576 0.246", "H -2.610 1.153 1.690", "H -2.151 2.702 -0.025", "H -1.128 2.792 -1.170", "H 0.595 1.360 -2.118", "H -0.748 0.724 -1.578"], "intermediate 1": ["O 1.825 -2.641 1.871", "Ge 0.653 -1.577 0.780", "Ge 1.835 -1.620 -1.354", "Ge 0.738 0.519 2.031", "O -0.958 -0.387 -0.443", "O -1.799 -1.274 -1.234", "O -2.714 1.087 0.868", "O -1.724 3.308 -0.565", "O -0.144 1.521 -2.051", "H 2.699 -2.226 1.938", "H -0.536 -2.537 0.970", "H 2.953 -2.688 -1.384", "H 2.493 -0.247 -1.624", "H 0.881 -1.909 -2.537", "H 2.051 0.585 2.846", "H 0.695 1.753 1.106", "H -0.436 0.641 3.031", "H -1.189 -1.606 -1.916", "H -2.052 0.488 0.402", "H -2.434 1.084 1.796", "H -2.124 2.617 0.008", "H -1.105 2.791 -1.129", "H 0.820 1.559 -1.961", "H -0.427 0.760 -1.450"], "saddle 2": ["O 0.245 -0.513 -1.956", "Ge -1.217 0.081 -0.817", "Ge -1.328 -1.921 0.589", "Ge -2.440 1.792 0.782", "O -0.187 1.590 -0.366", "O 1.324 1.762 -1.119", "O 2.147 -2.035 -0.802", "O 3.144 0.318 0.368", "O 1.052 1.072 2.135", "H -0.099 -0.838 -2.801", "H -2.262 0.205 -1.958", "H -1.322 -3.209 -0.265", "H -2.607 -1.913 1.454", "H -0.110 -1.968 1.533", "H -2.750 3.195 0.194", "H -1.898 2.028 2.216", "H -3.838 1.121 0.984", "H 1.177 1.004 -1.732", "H 1.707 -2.603 -0.151", "H 1.409 -1.530 -1.241", "H 2.558 0.915 -0.162", "H 2.893 -0.575 0.038", "H 0.525 1.296 1.337", "H 1.878 0.723 1.741"]}, "run_times": ["search by a learned potential (OrbMol-v2) plus a model of solvation (24 atoms): 468 s on 32 vCPUs (AMD EPYC).", "convergence of saddles, with the descents to their ends, by B3LYP-D4 in C-PCM water, in PySCF, 6 runs (24 atoms): 57 to 1,043 s each on 8 vCPUs (AMD EPYC).", "relaxation of the lowest candidates by B3LYP-D4 in C-PCM water, in PySCF, 3 runs (24 atoms): 399 to 490 s each on 8 vCPUs (AMD EPYC, Intel Xeon).", "vibrations by B3LYP-D4 in C-PCM water, in PySCF, 8 runs (12 to 24 atoms): 171 to 1,104 s each on 16 vCPUs (AMD EPYC, Intel Xeon).", "search by a learned potential (OrbMol-v2) plus a model of solvation, 3 runs (12 to 13 atoms): 18 to 329 s each on 16 vCPUs (AMD EPYC).", "relaxation of the lowest candidates by B3LYP-D4 in C-PCM water, in PySCF, 5 runs (3 to 13 atoms): 17 to 292 s each on 4 vCPUs (AMD EPYC, Intel Xeon).", "vibrations by B3LYP-D4 in C-PCM water, in PySCF, 3 runs (3 to 12 atoms): 7 to 170 s each on 4 vCPUs (AMD EPYC).", "search by a learned potential (OrbMol-v2) plus a model of solvation, 2 runs (3 to 4 atoms): 10 to 60 s each on 4 vCPUs (AMD EPYC).", "def2-TZVPD single points in PySCF, in four functionals in SMD water, and in ωB97M-V also in C-PCM and a vacuum, 11 runs (3 to 24 atoms): 18 to 1,811 s each on 4 vCPUs (AMD EPYC, Intel Xeon)."]}